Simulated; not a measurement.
{"formula": "Rb2SrV4O12", "space_group": "P4/nbm", "property": "lattice thermal conductivity", "of": {"temperature_K": 600}, "method": {"name": "the phonons' Boltzmann equation by relaxation times, with three-phonon and isotope scattering, and wave-like tunnelling between branches, on forces from r²SCAN", "program": "The DFT code and phono3py 4.13, with our own scripts for the force constants", "known_error": "In our tests near 300 K, some in PBEsol, crystals that were too anharmonic for this method or had imaginary modes came out at 0.3 to 4 times the measured value."}, "notes": ["The crystal is taken as perfectly ordered, and any mixing of its elements on one kind of site, as in a solid solution, would usually lower the conductivity, and greatly if their masses differ widely.", "An element's sites are numbered in the order in which the structure lists them.", "The remaining notes are on the crystal's structure and ground state.", "In a chromate or an alkali metal's vanadate, the gap in r²SCAN can be too wide, as four were by 15 to 23% in our tests."], "caution": "Some of these results are doubtful; see the notes after them.", "structure": {"origin_choice": 2, "cell": {"a": 11.063, "c": 5.488}, "sites": [["Rb", "4e", 0, 0, 0], ["Sr", "2a", 0.25, 0.25, 0], ["V", "8l", 0.5284, 0.25, 0.5], ["O", "8m", 0.1217, 0.8783, 0.4322], ["O", "16n", 0.0559, 0.2208, 0.261]], "relaxed_in": "r²SCAN", "starting_structure": "a calculated one from the Materials Project"}, "values": {"conductivity_W_per_m_K": null}, "ground_state": {"method": "r²SCAN", "program": "dft", "energy_above_hull_meV_per_atom": 2, "magnetic_order": "none"}, "notes_on_the_results": {"notes": ["The conductivity isn't settled, since the fitted force constants give imaginary phonons, among them one of 12i cm⁻¹ at Γ, with 56% of its kinetic energy on O (43% on O1 and 13% on O2) and 36% on Rb, so the crystal may be unstable at 0 K in this method, though the error from the fit or the k-points can be as large in a soft mode.", "With the imaginary modes simply left out, phono3py gives 0.92 W/(m K) at 600 K, as a mean over directions, with principal values from 0.86 to 1.0. That is by relaxation times and tunnelling, and without four-phonon scattering. It may be far off, and counts as no value. In our test in DFT, five real crystals with modes of up to 110i cm⁻¹ came out at 0.3 to 1.9 times their measured conductivities.", "In its harmonic spectrum, by frozen waves, a mode at Γ or on the zone's boundary is too soft, beside the calculation's noise, to be sure of its frequency or that it's real."]}, "run_times": {"this_property": ["Drawing of randomly displaced supercells: 2 s on 4 vCPUs (Intel Xeon).", "r²SCAN single point, 27 runs: from 26 s (114 atoms, 1 k-point) to 6.4 min (190 atoms, 4 k-points) on 4 vCPUs, summing to 39 min.", "r²SCAN single point, 15 runs: from 9 s (152 atoms, 1 k-point) to 77 s (190 atoms, 1 k-point) on 16 vCPUs, summing to 6.1 min.", "r²SCAN DFPT permittivity and Born charges with their ground state (38 atoms, 12 k-points, further k-points of its own for the field's response): 79 s on 4 vCPUs (Intel Xeon 6975P-C).", "phono3py, harmonic phonons, after a fit of force constants to given forces (38 atoms, 81 q-points): 73 s on 16 vCPUs (Intel Xeon).", "phono3py, phonon Boltzmann transport by relaxation times with three-phonon scattering, after a fit of force constants to given forces (38 atoms, 81 q-points): 1.8 min on 16 vCPUs (Intel Xeon).", "Together these used 5.1 vCPU-hours."]}}